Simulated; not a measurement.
{"material": "P6₃/mmc Tl(10-10) on Fm-3m Pd(100)", "family": "joints between two conductors", "design": {"substrate": "Pd", "film": "Tl", "fit": 1}, "method": "One abrupt interface between two stoichiometric slabs in vacuum, at 0 K, with the film strained to the substrate. Indices are on the axes of each space group's standard setting. Each crystal was relaxed beforehand in r²SCAN+rVV10 in VASP. The learned potential PET-MAD ranked its faces and endings, and with D3 chose the arrangement, and but for magnetic metals and some other magnets set the film's thinning and inner displacements and each slab's far face, which DFT holds as they are. r²SCAN+rVV10 in our DFT code (PAW, 480 eV, dipole correction) relaxed up to 6 Å on each side of the interface, and the same atoms of each slab alone, for up to three pairs of endings. The values are those of the pair with the highest work of separation less the cost of its two cuts, which is the potential's less what the bare slabs gain in DFT.", "check_against_measurements": {"summary": "The works were compared with published values for 30 pairs. The 6 pairs of solid elements, whose values rest on estimated surface energies, were 0.27 J/m² off (root mean square), but the 24 of a metal on a carbide, nitride or boride, mostly measured as liquid drops and then raised by 28% (the median by which the solid metals' calculated surface energies exceed their liquids' measured surface tensions), were 1.3 J/m² too high on average, and their differences hardly beat predicting none (1.15 against 1.26 J/m²). The work functions of 41 faces, nearly all of elements, were 0.31 eV off, and 0.11 eV too low on average. Works between other compounds, and the distance, are unchecked. About a fifth of the library was added after this comparison: most of its magnets, ordered alloys and semimetals, every crystal of over 24 atoms, and those with Pr, Nd or a noble gas.", "properties": {"work of separation": {"bar": "missed, with an error in a change of 1.18 J/m², against a bar of 0.45 and 1.44 for predicting no change", "least_change_taken_as_resolved": "1.45 J/m²"}, "contact potential": {"bar": "missed, with an error in a change of 0.41 eV, against a bar of 0.30 and 0.82 for predicting no change", "least_change_taken_as_resolved": "0.45 eV"}}}, "warnings": ["Nothing tests whether the two crystals would react, or whether this interface could be grown. Other faces, endings or oxygen contents can give very different values."], "substrate": {"formula": "Pd", "space_group": "Fm-3m", "lattice_lengths_A": [3.897, 3.897, 3.897], "face": "(100)", "cells_in_the_ending": 1, "outer_planes_before_relaxing": "Pd, Pd at 1.9 Å", "bare_work_function_eV": 5.17}, "film": {"formula": "Tl", "space_group": "P6_3/mmc", "lattice_lengths_A": [3.499, 3.499, 5.533], "face": "(10-10)", "cells_in_the_ending": 1, "outer_planes_before_relaxing": "Tl, Tl at 1.0 Å", "note": "The lattice lengths are the unstrained crystal's, and the bare levels the strained film's.", "bare_work_function_eV": 3.58}, "fit": "4 cells of Tl(10-10) on 10 of Pd(100), with [0001] along [011], in 75.9 Å² and 92 atoms; the film is strained by −0.4% and −1.6% in the plane and +2.0% along its normal", "values": {"work_of_separation_J_per_m2": 2.72, "shortest_distance_across_A": 2.7, "contact_potential_eV": -1.59}, "standard_errors": {}, "definitions": {"work_of_separation_J_per_m2": "The energy to part the interface into two relaxed slabs, with the film still strained.", "shortest_distance_across_A": "The shortest distance between an atom of the substrate and one of the film.", "contact_potential_eV": "The film's work function less the substrate's, on the bare faces that join."}, "search": ["the learned potential PET-MAD, with D3's dispersion, relaxed 32 placings, and has a work of separation of 2.78 J/m² for this one", "Tl ends, before relaxing and in one cell of its face, in Tl, Tl at 1.0 Å"], "other_endings": [], "bonding": "shortest distance across 2.70 Å (Tl–Pd, the film's atom first); contacts within 1.17 times their covalent radii and 0.7 Å of both atoms' shortest: Tl–Pd 34.2 per nm² at 2.70–3.11 Å", "structure": {"cell_A": [[5.512, 0.0, 0.0], [0.0, 13.779, 0.0], [0.0, 0.0, 35.84]], "symbols": "Pd Pd Pd Pd Pd Pd Pd Pd Pd Pd Pd Pd Pd Pd Pd Pd Pd Pd Pd Pd Pd Pd Pd Pd Pd Pd Pd Pd Pd Pd Pd Pd Pd Pd Pd Pd Pd Pd Pd Pd Pd Pd Pd Pd Pd Pd Pd Pd Pd Pd Pd Pd Pd Pd Pd Pd Pd Pd Pd Pd Tl Tl Tl Tl Tl Tl Tl Tl Tl Tl Tl Tl Tl Tl Tl Tl Tl Tl Tl Tl Tl Tl Tl Tl Tl Tl Tl Tl Tl Tl Tl Tl", "substrate_atoms": 60, "positions_from_the_learned_potential_A": [[1.38, 1.38, 7.1], [0.0, 0.0, 9.02], [1.38, 1.38, 10.95], [0.0, 0.0, 12.87], [1.37, 1.37, 14.8], [5.48, 0.0, 16.8], [1.38, 4.13, 7.1], [0.0, 2.76, 9.02], [1.38, 4.13, 10.95], [0.0, 2.77, 12.88], [1.38, 4.16, 14.82], [5.49, 2.74, 16.71], [1.38, 6.89, 7.1], [0.0, 5.51, 9.02], [1.38, 6.89, 10.95], [0.0, 5.53, 12.9], [1.38, 6.89, 14.89], [5.5, 5.48, 16.86], [1.38, 9.65, 7.1], [0.0, 8.27, 9.02], [1.38, 9.65, 10.95], [0.0, 8.26, 12.9], [1.38, 9.62, 14.83], [5.5, 8.3, 16.87], [1.38, 12.4, 7.1], [0.0, 11.02, 9.02], [1.38, 12.4, 10.95], [0.0, 11.01, 12.88], [1.37, 12.41, 14.8], [5.5, 11.05, 16.73], [4.14, 1.38, 7.1], [2.76, 0.0, 9.02], [4.14, 1.38, 10.95], [2.75, 13.78, 12.87], [4.13, 1.36, 14.79], [2.76, 13.78, 16.81], [4.14, 4.13, 7.1], [2.76, 2.76, 9.02], [4.14, 4.13, 10.95], [2.76, 2.77, 12.88], [4.13, 4.16, 14.82], [2.77, 2.74, 16.71], [4.14, 6.89, 7.1], [2.76, 5.51, 9.02], [4.14, 6.89, 10.95], [2.76, 5.53, 12.9], [4.14, 6.89, 14.88], [2.77, 5.48, 16.86], [4.14, 9.65, 7.1], [2.76, 8.27, 9.02], [4.14, 9.65, 10.95], [2.76, 8.26, 12.9], [4.13, 9.62, 14.83], [2.77, 8.3, 16.87], [4.14, 12.4, 7.1], [2.76, 11.02, 9.02], [4.14, 12.4, 10.95], [2.76, 11.01, 12.88], [4.13, 12.41, 14.8], [2.77, 11.04, 16.72], [4.59, 10.23, 28.74], [1.83, 8.5, 27.69], [4.58, 11.96, 25.67], [1.83, 10.23, 24.61], [4.6, 10.41, 22.49], [1.77, 8.61, 21.65], [4.12, 12.07, 18.92], [1.37, 10.2, 18.88], [4.59, 13.67, 28.74], [1.83, 11.94, 27.69], [4.58, 1.63, 25.67], [1.83, 13.67, 24.61], [4.65, 0.08, 22.37], [1.91, 12.03, 21.69], [4.13, 1.68, 18.89], [1.33, 13.76, 19.12], [4.59, 3.34, 28.74], [1.83, 1.61, 27.69], [4.58, 5.07, 25.67], [1.83, 3.34, 24.61], [4.6, 3.52, 22.51], [1.92, 1.82, 21.65], [4.16, 5.15, 19.29], [1.37, 3.55, 18.87], [4.59, 6.78, 28.74], [1.83, 5.05, 27.69], [4.58, 8.52, 25.67], [1.83, 6.78, 24.61], [4.54, 6.96, 22.57], [1.77, 5.23, 21.64], [4.16, 8.6, 19.3], [1.38, 6.88, 18.81]], "relaxed_positions_A": [[1.38, 1.38, 7.1], [0.0, 0.0, 9.02], [1.38, 1.38, 10.95], [0.0, 0.0, 12.87], [1.38, 1.37, 14.81], [5.49, 0.0, 16.81], [1.38, 4.13, 7.1], [0.0, 2.76, 9.02], [1.38, 4.13, 10.95], [0.0, 2.77, 12.88], [1.38, 4.16, 14.83], [5.5, 2.73, 16.74], [1.38, 6.89, 7.1], [0.0, 5.51, 9.02], [1.38, 6.89, 10.95], [0.0, 5.53, 12.89], [1.39, 6.89, 14.89], [5.51, 5.48, 16.87], [1.38, 9.65, 7.1], [0.0, 8.27, 9.02], [1.38, 9.65, 10.95], [0.0, 8.26, 12.89], [1.38, 9.62, 14.83], [5.51, 8.3, 16.87], [1.38, 12.4, 7.1], [0.0, 11.02, 9.02], [1.38, 12.4, 10.95], [0.0, 11.01, 12.88], [1.38, 12.41, 14.81], [5.5, 11.05, 16.74], [4.14, 1.38, 7.1], [2.76, 0.0, 9.02], [4.14, 1.38, 10.95], [2.75, 13.78, 12.86], [4.13, 1.36, 14.79], [2.76, 13.78, 16.82], [4.14, 4.13, 7.1], [2.76, 2.76, 9.02], [4.14, 4.13, 10.95], [2.76, 2.77, 12.88], [4.14, 4.15, 14.82], [2.77, 2.73, 16.74], [4.14, 6.89, 7.1], [2.76, 5.51, 9.02], [4.14, 6.89, 10.95], [2.76, 5.53, 12.89], [4.14, 6.89, 14.88], [2.78, 5.48, 16.88], [4.14, 9.65, 7.1], [2.76, 8.27, 9.02], [4.14, 9.65, 10.95], [2.76, 8.26, 12.89], [4.14, 9.63, 14.83], [2.78, 8.3, 16.88], [4.14, 12.4, 7.1], [2.76, 11.02, 9.02], [4.14, 12.4, 10.95], [2.76, 11.01, 12.88], [4.13, 12.41, 14.79], [2.77, 11.05, 16.74], [4.57, 10.39, 28.76], [1.82, 8.66, 27.72], [4.57, 12.12, 25.7], [1.82, 10.39, 24.64], [4.58, 10.37, 22.51], [1.76, 8.62, 21.7], [4.13, 12.08, 18.94], [1.37, 10.19, 18.89], [4.57, 13.84, 28.76], [1.82, 12.11, 27.72], [4.57, 1.79, 25.7], [1.82, 13.84, 24.64], [4.61, 0.04, 22.4], [1.87, 12.03, 21.71], [4.14, 1.67, 18.92], [1.34, 13.76, 19.14], [4.57, 3.5, 28.76], [1.82, 1.77, 27.72], [4.57, 5.23, 25.7], [1.82, 3.5, 24.64], [4.58, 3.48, 22.52], [1.88, 1.82, 21.69], [4.17, 5.14, 19.31], [1.37, 3.57, 18.89], [4.57, 6.95, 28.76], [1.82, 5.22, 27.72], [4.57, 8.68, 25.7], [1.82, 6.95, 24.64], [4.53, 6.92, 22.56], [1.76, 5.24, 21.69], [4.17, 8.6, 19.32], [1.39, 6.88, 18.82]], "largest_force_eV_per_A": 0.047}, "run_times": ["structure search with the learned potential PET-MAD and D3 (92 atoms): 91 s on 16 vCPUs (Intel Xeon).", "r²SCAN+rVV10 relaxation of a slab in our DFT code, 3 runs (32 to 92 atoms): 44 to 331 s each on 16 vCPUs (AMD EPYC, Intel Xeon).", "r²SCAN+rVV10 single point of a slab in our DFT code, 3 runs (32 to 92 atoms): 31 to 291 s each on 16 vCPUs (AMD EPYC, Intel Xeon)."]}